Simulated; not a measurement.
{"formula": "BaPd", "space_group": "Cmcm", "property": "surface energy and work function", "of": {"face": "(1 1 0)", "termination": "Ba, with Pd at 1.22 Å beneath it as cut"}, "method": {"name": "r²SCAN on a slab", "program": "dft", "known_error": "In our r²SCAN tests, work functions were 0.2 eV too low on average and up to 0.7 (37 faces of 16 crystals), and five elements' mean surface energies within 21% of measurement; compounds' are untested."}, "notes": ["The surface stress is rough: in our test on one face of a metal, it went from 0.8 to 1.9 N/m with the mesh and the thickness.", "The cut breaks 20.3 Ba–Pd (3.30 to 3.32 Å) and 13.5 Ba–Ba (4.01 to 4.18 Å) bonds per nm², for the two new faces together.", "The slab is bare and stoichiometric. A learned potential (PET-OMat) chose its cut and starting positions, from which r²SCAN relaxed it. A reconstruction may have been missed, and no other thickness was tried.", "The remaining notes are on the crystal's structure and ground state.", "A real form can lie above another if it is made at high pressure or temperature. DFT can also misrank two forms, as r²SCAN puts rutile above anatase, and hcp Co above bcc."], "caution": "The crystal's structure or ground state is in some doubt; see the notes after the results.", "values": {"surface_energy_J_per_m2": 0.7, "work_function_eV": 1.87, "tensile_surface_stress_averaged_over_directions_N_per_m": 0.9, "outer_atoms_move_out_from_slab_middle_A": {"Ba": -0.1}}, "structure": {"cell": {"a": 4.426, "b": 11.829, "c": 4.679}, "sites": [["Ba", "4c", 0, 0.1376, 0.25], ["Pd", "4c", 0, 0.431, 0.25]], "relaxed_in": "r²SCAN", "starting_structure": "a calculated one from the Materials Project", "slab": {"atoms": 16, "thickness_A": 16.6, "surface_cell": {"a": 4.68, "b": 6.32, "gamma": 90.0}}}, "ground_state": {"method": "r²SCAN", "program": "dft", "energy_above_hull_meV_per_atom": 9, "magnetic_order": "none"}, "notes_on_the_results": {"notes": ["The remaining notes are on the crystal's structure and ground state.", "The crystal lies 9 meV per atom above another structure of this formula, one from the Materials Project in space group P6_3/mmc."]}, "run_times": {"this_property": ["The learned potential PET-OMat, first guess at the structure, which DFT may not use (4 atoms): 8 s on 4 vCPUs (Intel Xeon).", "The learned potential PET-OMat, screening and relaxations of candidate slabs, 3 runs (at most 112 atoms): from 22 s (1 face) to 1.8 min (12 faces) on 16 vCPUs, summing to 2.8 min.", "r²SCAN relaxation in a fixed cell, 4 runs (cell with vacuum): from 14 s (12 atoms, 81 k-points, 3 steps) to 80 s (24 atoms, 30 k-points, 4 steps) on 16 vCPUs (AMD EPYC), summing to 2.4 min.", "r²SCAN single point, 5 runs: from 19 s (12 atoms, 156 k-points, cell with vacuum) to 1.8 min (24 atoms, 63 k-points, cell with vacuum) on 16 vCPUs (AMD EPYC), summing to 3.1 min.", "r²SCAN single point, 3 runs (4 atoms): from 36 s (2,366 k-points) to 47 s (1,728 k-points) on 4 vCPUs (AMD EPYC), summing to 2.1 min.", "Together these used 2.4 vCPU-hours.", "These runs were for 4 cuts of its faces together."]}}